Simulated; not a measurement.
{"formula": "Ti8MnGe2", "space_group": "Immm", "property": "plasma frequency and Fermi velocity", "method": {"name": "r²SCAN", "program": "The DFT code and BoltzTraP2 26.3.1", "known_error": "In our tests on 28 metals, its plasma frequencies missed the measured ones by 13% in the median and were mostly too high, most of all in the magnets Fe and FeSn, at 1.7 and 2.6 times the measured."}, "notes": ["BoltzTraP2 interpolated the bands from 4928 irreducible k-points. The sums over the Fermi surface are at 300 K, without spin–orbit coupling. The plasma frequency is Drude's, unscreened. All electrons are taken to have one mean free path λ, which isn't calculated. Correlations that make electrons heavier are left out.", "These are the figures of the magnetic order that is given, and can change much with that order.", "The remaining notes are on the crystal's structure and ground state.", "r²SCAN can give a metal moments that are too large, or that the real one lacks, and can choose the wrong order."], "structure": {"cell": {"a": 4.528, "b": 5.984, "c": 12.926}, "sites": [["Ti", "4g", 0, 0.2595, 0], ["Ti", "4i", 0, 0, 0.1768], ["Ti", "8l", 0, 0.2361, 0.3669], ["Mn", "2b", 0, 0.5, 0.5], ["Ge", "4j", 0.5, 0, 0.3137]], "relaxed_in": "r²SCAN", "starting_structure": "a calculated one from the Alexandria database"}, "values": {"plasma_frequency_eV": 1.86, "rms_fermi_velocity_1e5_m_per_s": 1.81, "resistivity_times_mean_free_path_1e-16_ohm_m2": 28.5, "lowest_plasma_frequency_eV": 1.44, "highest_plasma_frequency_eV": 2.39, "resistivity_times_mean_free_path_along_best_axis_1e-16_ohm_m2": 18.9, "resistivity_times_mean_free_path_along_worst_axis_1e-16_ohm_m2": 42.5}, "ground_state": {"method": "r²SCAN", "program": "dft", "energy_above_hull_meV_per_atom": 80, "magnetic_order": "antiferromagnetic"}, "notes_on_the_results": {"notes": ["The plasma frequency is 2.39 eV along b, 1.61 along a and 1.44 along c, with a root mean square of 1.86. On their own k-mesh, these sums have 0.64 states per eV and atom at the Fermi level.", "The resistivity times λ is 18.9 × 10⁻¹⁶ Ω m² along b, 34.7 along a and 42.5 along c, with a harmonic mean of 28.5."]}, "run_times": {"this_property": ["r²SCAN single point with band energies, 27 runs (22 atoms, 270 k-points, spin-polarised): from 52 s (bands at 50 k-points) to 2.9 min (bands at 320 k-points) on 16 vCPUs, summing to 52 min.", "BoltzTraP2, band interpolation and Boltzmann transport, 5 runs (22 atoms): from 5 s (24 bands, 50 irreducible k-points) to 27 s (28 bands, 1,815 irreducible k-points) on 4 vCPUs (AMD EPYC), summing to 52 s.", "BoltzTraP2, band interpolation and Boltzmann transport (22 atoms, 28 bands, 4,928 irreducible k-points): 87 s on 32 vCPUs (AMD EPYC).", "Together these used 15 vCPU-hours."]}}